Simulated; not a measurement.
{"material": "amorphous Al₀.₈Er₀.₂O₁.₀₉N₀.₂₇ on Si₃Ge", "family": "amorphous insulators on silicon, germanium and other cubic channels", "design": {"channel": "Si3Ge", "host": "Al", "guest": "Er", "share": 0.2, "nitrogen": 0.2}, "what": "band alignment of amorphous Al₀.₈Er₀.₂O₁.₀₉N₀.₂₇ and Si₃Ge(001), as the mean of 10 stacks", "method": "A stack is periodic, with two abrupt interfaces on Si₃Ge(001), and has no native oxide, interlayer or hydrogen. No fixed charge is added. The insulator has just enough extra anions to take the electrons of the faces' cut bonds. The channel is an unstrained, ordered cell of eight atoms, and not a random alloy. The insulator was melted and quenched between the faces by the learned potential PET-MAD, with every mass set to 25 u, under restraints that keep the channel whole, its back bonds free of anions, the anions apart and the film unpolarised. Then r²SCAN relaxed it for up to about eight steps at one k-point, with the channel's inner planes held, and lined up the two sides by the potentials at their atoms. The insulator's edges are medians over 6 cells of the glass alone, which PET-MAD quenched and r²SCAN relaxed. They are from PBE0 with 1/ε∞ of exact exchange, in one snapshot of PET-MAD's zero-point and 300 K vibrations. The channel's edges are HSE06's at r²SCAN's lattice, with the valence edge raised as spin–orbit coupling raises r²SCAN's. The code is our DFT code, but for the channel's lattice and spin–orbit shift and the glass's ε∞, which are VASP's. VASP is version 6.6.1, in our patched build r9 for the channel, and our patched build r10 for the permittivity. Stacks and cells of the glass are tested by their structures, with limits of our own, and those that fail are left out of the means. A stack fails if no chain of bonds leads through its insulator, if it holds a molecule of N₂, or if it partly crystallised. A cell of the glass fails for either of the last two reasons, and also counts as partly crystallised if neighbouring cations' bond-order vectors q₆ overlap by over 0.5 on average. One with a bond between two anions is also run in r²SCAN on 2×2×2 k-points, and fails unless it has a gap of at least 0.5 eV there. Any that fail several tests are counted under only one. The method's own check against measurements was made without these tests. PET-MAD gives forces in two ways, as the gradient of its energy and by a quicker direct prediction, which needn't agree with it. The glass alone was quenched with the gradient. The stacks, and the glasses in the method's own check against measurements, were quenched with the direct forces. On average, the middles of the stacks' films are 89% as dense as the glass. In 2 of the 10 stacks that count, the potential bends inside the channel as if that had lost electrons to the film. The optical permittivity is from r²SCAN in VASP.", "check_against_measurements": {"summary": "This method failed its check, against internal photoemission from one group on 12 channels and photoemission from seven groups on silicon. Between channels, a change in the insulator's conduction edge over the channel's valence edge was 0.68 eV off (root mean square), where 0.5 was allowed and predicting no change gives 0.70. A change of insulator was 0.69 eV off for electrons, against 0.64, and 0.87 for holes, against 0.92. Without silica, both were about twice as far off as predicting no change. Against internal photoemission, the conduction edges of insulators other than silica lay 0.5 eV too low on silicon, on average, and 0.5 eV too high on germanium. Barriers for holes were 0.7 eV too high on average, and Al₂O₃'s and HfO₂'s on silicon 0.9 to 2.3 eV too high. Nine of the alloy channels weren't compared, SiGe among them. The channel's gap, which the barrier for electrons subtracts, is unchecked, as are the density, the permittivity and the bonds.", "properties": {}}, "known_limit": "Where our DFT code holds a lanthanide's 4f shell in the core, it uses pslibrary's PAW files with an added f projector. That projector was set by agreement with VASP, so a repeat in VASP isn't wholly independent.", "caveats": ["The potential feels no long-range field, and it sets where the ions near the interface end up, and so the interface's dipole. Melting eight pairs again in r²SCAN moved their mean barriers by up to 0.7 eV, and the standard errors leave that out.", "A stack has a gap if r²SCAN gives it over 0.3 eV at its one k-point. The others are averaged in, and the mean is unsound if they are the majority.", "The learned potential treated Er as Y. DFT has Er with its 4f shell in the core, so the edges leave out any 4f levels.", "By our own rule, a cell is partly crystallised if its cations' strongest Bragg peak is over half a perfect crystal's. Glassy ones have 0.15 to 0.4 of it, and some lie between.", "The hybrid's gaps of these glasses can miss those of real films by about 2 eV either way. Silica's is 9.9 eV against a measured 8.9 (Afanas'ev and Stesmans, 2000)."], "against_photoemission": "This very pair wasn't compared. In the check's Al₂O₃ on Si, the insulator's conduction edge over the channel's valence edge is 1.37 eV below the median of 4 series of measurements (whose values span 0.6 eV), and the barrier for holes is 1.87 eV above the median of 6 series of measurements (whose values span 1.0 eV). Nitrogen moves the valence edge, and this design may miss by another amount.", "percent_of_stacks_with_a_gap": 80.0, "channel_gap_ev": 0.915, "values": {"electron_barrier_ev": null, "hole_barrier_ev": null, "insulator_gap_ev": 5.329, "density_g_cm3": 4.472, "optical_permittivity": 3.301}, "standard_errors_of_sampling": {"electron_barrier_ev": 0.163, "hole_barrier_ev": 0.171, "insulator_gap_ev": 0.128, "density_g_cm3": 0.054, "optical_permittivity": 0.025}, "standard_deviation_between_stacks_ev": 0.478, "with_the_glass_edges_from": {"r2scan": {"electron_barrier_ev": null, "hole_barrier_ev": null}, "hse06": {"electron_barrier_ev": null, "hole_barrier_ev": null}, "dielectric_dependent_pbe0_at_rest": {"electron_barrier_ev": null, "hole_barrier_ev": null}}, "tests_of_the_structures": {"stacks": {"calculated": 10, "passed": 10}, "cells_of_the_glass": {"calculated": 6, "passed": 6}}, "definitions": "The barrier for holes is the channel's valence edge less the insulator's, and that for electrons is the insulator's conduction edge less the channel's. By our own rule, the glass's valence edge passes over one filled level for every 20 anions, which in oxides usually puts it 0.2 to 0.7 eV under the highest, and with nitrogen can put it further. Its conduction edge passes over up to as many empty levels that are spread over fewer than ten atoms.", "notes_on_the_results": {"why_null": "On silicon, melts by this potential put the conduction edges of Al₂O₃, AlN and ZrO₂ 0.9 to 1.7 eV below those from internal photoemission. Si₃Ge wasn't compared, but its faces are mostly silicon, so its barriers are left null too where the cations are mostly Al or mostly Zr."}, "run_times": ["r²SCAN and HSE06 on the channel's crystal in our DFT code (8 atoms): 120 s on 16 vCPUs (Intel Xeon).", "melt and quench of the insulator on the channel with PET-MAD, 10 runs (242 atoms): 845 to 1,918 s each on 16 vCPUs (AMD EPYC, Intel Xeon).", "r²SCAN relaxation of the stack in our DFT code, 10 runs (242 atoms): 141 to 527 s each on 16 vCPUs (AMD EPYC, Intel Xeon).", "melt, quench and vibrations of the glass with PET-MAD, on its energy's gradient, 6 runs (118 atoms): 3,254 to 4,582 s each on 4 vCPUs (AMD EPYC).", "r²SCAN relaxation of the glass in our DFT code, 6 runs (118 atoms): 113 to 435 s each on 16 vCPUs (AMD EPYC, Intel Xeon).", "levels of the glass in our DFT code, once with HSE06 and twice with dielectric-dependent PBE0, 6 runs (118 atoms): 158 to 586 s each on 16 vCPUs (AMD EPYC, Intel Xeon)."]}